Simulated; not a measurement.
{"formula": "MnPd9Bi2", "space_group": "P4/mmm", "property": "orbital make-up of the electronic states", "method": {"name": "r²SCAN, with Löwdin's projections of the states", "program": "our DFT code", "known_error": "In our tests on 61 crystals, our DFT code and VASP agreed within 0.05 eV on a centre and 1 point on a share nine times in ten, but another choice of orbitals often changes a share by 10 to 60% of itself, and typically moves a centre by 0.1 eV, or by 0.3 for an early metal's d and 0.7 for a metal's p."}, "notes": ["Our DFT code projects the states on free atoms' orbitals, made orthogonal by Löwdin's method, and our own script averages over energy, so counts and shares are approximate.", "A shell's centre is the mean energy of the middle 80% of its filled states, over all its element's atoms, and its marks are the means around their 10% and 90% points. Its count includes its share of the bonds, so a formally empty shell has one too.", "Energies are from the Fermi level, and states are counted down to −12 eV, or −17 for Bi 6s and Bi 6p. A shell may have gaps between its marks, so its centre is a mean and needn't be a level. Weight in a distant band can pull a mark far out, and the centre too.", "Densities of states are of both spins, and are converged to about 5%, except beside narrow peaks and in dips. Those at the Fermi level are averaged over about 0.1 eV, so beside a steep edge they take in its tail.", "The rest of the states lies in shells that aren't named, such as most elements' outer s, or in no orbital, as between the atoms. Most metals' empty p shells aren't projected on, so their neighbours' counts and shares take in part of that weight.", "These states are calculated without spin–orbit coupling, which would split Bi 6p.", "The remaining notes are on the crystal's structure and ground state.", "r²SCAN can give a metal moments that are too large, or that the real one lacks, and can choose the wrong order."], "caution": "The crystal's structure or ground state is in some doubt; see the notes after the results.", "structure": {"cell": {"a": 4.036, "c": 12.106}, "sites": [["Mn", "1a", 0, 0, 0], ["Pd", "1c", 0.5, 0.5, 0], ["Pd", "2e", 0, 0.5, 0.5], ["Pd", "2h", 0.5, 0.5, 0.3334], ["Pd", "4i", 0, 0.5, 0.1562], ["Bi", "2g", 0, 0, 0.3216]], "relaxed_in": "r²SCAN", "starting_structure": "a calculated one from the Alexandria database"}, "values": {"filled_shells": {"Mn 3d": {"electrons_per_atom": 5.4, "centre_eV": -3.02, "lower_mark_eV": -4.5, "upper_mark_eV": -1.2}, "Pd 4d": {"electrons_per_atom": 9.4, "centre_eV": -2.69, "lower_mark_eV": -4.6, "upper_mark_eV": -1.0}, "Bi 6s": {"electrons_per_atom": 1.7, "centre_eV": -11.29, "lower_mark_eV": -12.6, "upper_mark_eV": -2.3}, "Bi 6p": {"electrons_per_atom": 2.9, "centre_eV": -4.65, "lower_mark_eV": -6.2, "upper_mark_eV": -1.5}}, "states_at_the_fermi_level_per_eV_per_atom": 0.23, "mean_states_per_eV_per_atom_in_ranges_from_the_fermi_level": {"−1.5 to 0 eV": 1.1, "−0.3 to 0 eV": 0.55, "0 to 0.3 eV": 0.2, "0 to 1.5 eV": 0.39}, "shares_at_the_fermi_level_percent": {"Pd 4d": 63, "Bi 6p": 15, "Mn 3d": 3, "Bi 6s": 1, "the rest": 18}, "states_at_the_fermi_level_per_eV_per_atom_of_its_element": {"Mn 3d": 0.078, "Pd 4d": 0.19, "Bi 6s": 0.017, "Bi 6p": 0.21}}, "ground_state": {"method": "r²SCAN", "program": "our DFT code", "energy_above_hull_meV_per_atom": 0, "magnetic_order": "antiferromagnetic", "kind_of_order_is_decided_in_this_method": false}, "notes_on_the_results": {"notes": ["Within 1.5 eV of the Fermi level the density of states, per eV and atom and averaged over about 0.1 eV, is highest (2.07) at the lower end of that range. Within 1.5 eV of the Fermi level it is lowest (0.19) at +0.10 eV.", "The remaining notes are on the crystal's structure and ground state.", "The magnetic order is undecided, since the lowest states are too close to rank with confidence."]}, "run_times": {"this_property": ["Our DFT code, r²SCAN single point with density of states (24 atoms, 243 k-points, 768-point k-mesh for the density of states, spin-polarised): 2.1 min on 16 vCPUs (AMD EPYC)."]}}